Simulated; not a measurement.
{"formula": "SrFeF5", "space_group": "C2/c", "property": "phonon spectrum", "method": {"name": "harmonic phonons by finite displacements in r²SCAN+U", "program": "The DFT code for the forces and phonopy 4.13 for the interpolation, with our own scripts for the force constants and sums", "known_error": "In our tests of r²SCAN on magnetic insulators, mostly with a U, the highest optical frequency at Γ, without any longitudinal shift, was typically 1% from the measured one and at worst 35% (17 crystals), and the entropy, which lacks the spins' part, up to 22% too low (4)."}, "notes": ["The force constants are from frozen waves at 6 distinct wavevectors, on a superlattice that is at least 11 Å across.", "The LO–TO splitting is from Born charges and ε∞ found by perturbation theory with PBEsol+U, on the crystal as relaxed in PBEsol+U, with a U of 3.5 eV on Fe, so the longitudinal modes and the highest frequency are less sure than the rest.", "The optical frequencies at Γ are without the shift of the longitudinal modes.", "The sums over the modes are given whether or not the crystal survives to each temperature, and leave out anharmonicity, thermal expansion and the spins' part.", "An instability between the calculated wavevectors could be missed, as could a weak one to a uniform strain.", "The Debye temperature is that of a Debye spectrum with the same mean frequency, and can lie far from the usual one, which rests on the sound waves.", "The dispersion's lines are in the reciprocal axes of the conventional cell, and run from Γ up to the wave that doubles the primitive cell. A point with * is interpolated, which is least sure for the lowest branches, and can make a real mode imaginary. At ζ = 0 the longitudinal modes have their shift for that direction.", "Wavevectors q are in the reciprocal axes of the conventional cell.", "The remaining notes are on the crystal's structure and ground state.", "In our tests on five chlorides and bromides, the gap in r²SCAN with a U was up to 1.5 eV too narrow. We have tested no fluoride, whose gap may be several eV too narrow.", "r²SCAN+U can choose the wrong magnetic order, or give one to a crystal that really has none."], "values": {"has_imaginary_modes": false, "highest_frequency_cm-1": 654, "optical_frequencies_at_gamma_cm-1": [33, 50, 52, 88, 106, 115, 118, 134, 147, 147, 153, 160, 177, 179, 184, 188, 199, 232, 233, 244, 249, 251, 253, 256, 260, 283, 284, 295, 360, 389, 411, 416, 419, 447, 450, 538, 556, 567, 572], "highest_longitudinal_frequency_at_gamma_cm-1": 654, "frequencies_at_zone_boundary_cm-1": {"q = (1, 0, 0)": [27, 40, 48, 54, 61, 77, 87, 111, 120, 123, 134, 141, 146, 154, 159, 163, 181, 185, 188, 204, 223, 232, 234, 247, 251, 252, 255, 259, 294, 298, 317, 363, 389, 416, 420, 450, 451, 465, 558, 567, 567, 571], "q = (1/2, 1/2, 0)": [35, 57, 59, 70, 77, 83, 95, 100, 107, 133, 137, 140, 146, 147, 155, 162, 163, 175, 186, 186, 229, 245, 249, 250, 255, 260, 266, 268, 279, 295, 311, 349, 371, 399, 420, 439, 472, 491, 538, 558, 574, 613], "q = (0, 0, 1/2)": [44, 44, 68, 68, 70, 70, 100, 100, 110, 110, 128, 128, 140, 140, 177, 177, 185, 185, 216, 216, 222, 222, 240, 240, 252, 252, 272, 272, 289, 289, 334, 334, 407, 407, 436, 436, 447, 447, 568, 568, 576, 576], "q = (1/2, 1/2, 1/2)": [50, 69, 71, 72, 79, 88, 99, 108, 113, 117, 119, 123, 134, 137, 161, 168, 197, 198, 213, 215, 222, 222, 234, 240, 240, 247, 281, 284, 293, 294, 312, 315, 382, 388, 426, 428, 490, 490, 558, 569, 574, 581], "q = (1, 0, 1/2)": [59, 59, 70, 70, 82, 82, 112, 112, 120, 120, 126, 126, 136, 136, 158, 158, 187, 187, 211, 211, 222, 222, 227, 227, 254, 254, 286, 286, 296, 296, 316, 316, 403, 403, 436, 436, 454, 454, 557, 557, 585, 585]}, "dispersion_cm-1": {"(ζ, 0, 0)": {"ζ = 0": [0, 0, 0, 33, 50, 52, 88, 107, 115, 118, 134, 147, 147, 153, 160, 178, 184, 188, 199, 223, 232, 233, 244, 249, 251, 253, 256, 260, 283, 284, 295, 360, 389, 411, 416, 419, 447, 451, 556, 567, 572, 654], "ζ = 1/2*": [24, 30, 40, 55, 57, 73, 89, 106, 114, 127, 128, 136, 142, 160, 163, 170, 186, 187, 188, 202, 232, 233, 234, 247, 250, 255, 259, 274, 289, 290, 297, 359, 390, 416, 428, 434, 451, 456, 541, 549, 577, 630], "ζ = 1": [27, 40, 48, 54, 61, 77, 87, 111, 120, 123, 134, 141, 146, 154, 159, 163, 181, 185, 188, 204, 223, 232, 234, 247, 251, 252, 255, 259, 294, 298, 317, 363, 389, 416, 420, 450, 451, 465, 558, 567, 567, 571]}, "(0, ζ, 0)": {"ζ = 0": [0, 0, 0, 33, 50, 52, 88, 106, 118, 119, 147, 147, 149, 160, 167, 177, 179, 184, 188, 223, 232, 233, 244, 249, 253, 253, 256, 260, 284, 285, 295, 366, 389, 411, 416, 419, 450, 538, 544, 556, 572, 577], "ζ = 1/2*": [43, 52, 60, 67, 70, 80, 98, 106, 114, 132, 133, 143, 145, 146, 154, 157, 170, 180, 186, 187, 234, 236, 244, 247, 248, 248, 259, 270, 291, 305, 314, 350, 371, 411, 417, 420, 472, 535, 549, 565, 567, 569], "ζ = 1": [27, 40, 48, 54, 61, 77, 87, 111, 120, 123, 134, 141, 146, 154, 159, 163, 181, 185, 188, 204, 223, 232, 234, 247, 251, 252, 255, 259, 294, 298, 317, 363, 389, 416, 420, 450, 451, 465, 558, 567, 567, 571]}, "(0, 0, ζ)": {"ζ = 0": [0, 0, 0, 33, 50, 52, 95, 110, 115, 118, 134, 147, 147, 153, 170, 178, 184, 185, 188, 199, 232, 236, 244, 249, 251, 253, 256, 283, 284, 295, 325, 360, 389, 411, 419, 447, 447, 468, 556, 567, 572, 580], "ζ = 1/4*": [36, 37, 39, 48, 61, 64, 93, 109, 110, 124, 128, 130, 132, 164, 173, 177, 183, 192, 194, 196, 233, 234, 244, 246, 247, 254, 262, 280, 284, 293, 327, 349, 397, 410, 423, 447, 447, 457, 561, 568, 573, 579], "ζ = 1/2": [44, 44, 68, 68, 70, 70, 100, 100, 110, 110, 128, 128, 140, 140, 177, 177, 185, 185, 216, 216, 222, 222, 240, 240, 252, 252, 272, 272, 289, 289, 334, 334, 407, 407, 436, 436, 447, 447, 568, 568, 576, 576]}}, "density_of_states": {"bin_width_cm-1": 40, "percent_of_modes": [1, 10, 11, 12, 11, 9, 12, 8, 2, 3, 6, 3, 2, 3, 6, 1, 0]}, "mean_frequency_cm-1": 251, "mean_frequency_by_element_cm-1": {"Sr": 145, "Fe": 283, "F": 266}, "debye_temperature_of_the_mean_frequency_K": 482, "widest_gap_cm-1": 0, "zero_point_energy_meV_per_atom": 46.7, "vibrational_free_energy_meV_per_atom": {"50 K": 46, "100 K": 43, "200 K": 28, "298 K": 4, "600 K": -109, "1000 K": -317}, "vibrational_entropy_J_per_K_mol_atoms": {"50 K": 2.9, "100 K": 8.8, "200 K": 19.4, "298 K": 27.4, "600 K": 43.5, "1000 K": 55.9}, "isochoric_heat_capacity_J_per_K_mol_atoms": {"50 K": 5.4, "100 K": 11.8, "200 K": 18.7, "298 K": 21.5, "600 K": 24.0, "1000 K": 24.6}, "isochoric_specific_heat_at_298_K_J_per_g_K": 0.631, "mean_on_site_force_constant_N_per_m": {"Sr": 134, "Fe": 342, "F": 107}, "rms_displacement_along_one_axis_at_298_K_Å": {"Sr": 0.093, "Fe": 0.087, "F": 0.161}, "rms_displacement_along_one_axis_at_0_K_Å": {"Sr": 0.041, "Fe": 0.041, "F": 0.074}, "rms_displacement_by_axis_at_298_K_Å": {"Sr": {"a": 0.092, "b": 0.094, "c": 0.094}, "Fe": {"a": 0.088, "b": 0.086, "c": 0.086}, "F": {"a": 0.162, "b": 0.162, "c": 0.155}}}, "structure": {"cell": {"a": 9.372, "b": 6.726, "c": 7.866, "beta": 114.91}, "sites": [["Sr", "4e", 0, 0.4533, 0.25], ["Fe", "4a", 0, 0, 0], ["F", "4e", 0, 0.064, 0.25], ["F", "8f", 0.0113, 0.2866, 0.9729], ["F", "8f", 0.2209, 0.0184, 0.613]], "relaxed_in": "r²SCAN+U (U = 2.5 eV on Fe)", "starting_structure": "a calculated one from the Alexandria database"}, "ground_state": {"method": "r²SCAN+U", "program": "dft", "energy_above_hull_meV_per_atom": 32, "magnetic_order": "antiferromagnetic"}, "notes_on_the_results": {"notes": ["The zone's boundary is listed only where a wave doubles the cell. The softest mode there has 43% of its kinetic energy on Sr, 33% on F and 24% on Fe, and moves the atoms mostly along c.", "The spectrum has no gap wider than 6 cm⁻¹.", "The forces are those of its calculated antiferromagnetic order at 0 K.", "The remaining notes are on the crystal's structure and ground state.", "The crystal lies 32 meV per atom above another structure of this formula, a measured one (COD 1525539) in space group P2_1/c."]}, "run_times": {"this_property": ["r²SCAN+U single point, 108 runs (spin-polarised): from 9 s (14 atoms, 4×4×4 k-mesh) to 76 s (28 atoms, 32 k-points) on 16 vCPUs, summing to 50 min.", "PBEsol+U single point (14 atoms, 48 k-points, spin-polarised): 22 s on 4 vCPUs (Intel Xeon).", "PBEsol+U single point (14 atoms, 196 k-points, spin-polarised): 19 s on 16 vCPUs (Intel Xeon).", "PBEsol+U relaxation (14 atoms, 48 k-points, spin-polarised, 5 steps): 10 s on 16 vCPUs (AMD EPYC).", "PBEsol+U single point with band energies, 3 runs (14 atoms, 196 k-points, spin-polarised): from 20 s (bands at 183 k-points) to 67 s (bands at 60 k-points) on 16 vCPUs, summing to 1.8 min.", "PBEsol+U DFPT permittivity and Born charges with their ground state (14 atoms, 75 k-points, further k-points of its own for the field's response, spin-polarised): 36 s on 16 vCPUs (AMD EPYC).", "phonopy, phonon spectrum and thermal properties from given force constants (14 atoms): 5 s on 4 vCPUs (AMD EPYC).", "phonopy, phonon density of states from given force constants (14 atoms): 3 s on 4 vCPUs (AMD EPYC).", "phonopy, phonon dispersion from given force constants (14 atoms): 3 s on 4 vCPUs (AMD EPYC).", "Together these used 14 vCPU-hours."]}}